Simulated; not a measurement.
{"subject": "A step of wet etching: the Ga–N bond of GaCl₂(H₂O)–NHGa(OH)₂(H₂O), attacked in water by HCl, with 3 further water molecules", "context": "The cluster is a free molecule that stands for one site of GaN, with no lattice to hold it. A metal starts with at most four neighbours here, fewer than it has in many solids, and so may react far more easily than its film. Its levels include its uptake of water, which is taken to be fast, so they aren't like for like with a nonmetal's. It can take up only the case's own few waters, which it shares with any second metal, so it may still have too few. The etchant is met in hydrochloric acid and the SC-2 clean. Clusters and etchants are crossed systematically, so this needn't be a workable etch, and one step's rate isn't a film's etch rate.", "cluster_smiles": "[OH][Ga]([OH])(<-[OH2])[NH:2][Ga:1](<-[OH2])([Cl])[Cl]", "etchant_smiles": "[ClH:3]", "numbered_atoms": "1 is the centre, 2 leaves it, and 3 or an atom like it attacks. Protons on N, O, S and halogens are free to move, so the names are of the starting forms.", "total_charge": 0, "method": {"search": "A learned potential (OrbMol-v2), with a correction for the solvent that we fitted to DFT, searched at random for the complexes, intermediates and saddles, with protons passing directly or by way of the other molecules. It kept only paths on which the named etchant breaks the named bond, though a water may bind the centre too, and which leave the cluster's other bonds whole. So an attack by another of the molecules, on another bond or on a capping group may be faster. It also left out structures with a further bridge to a metal, which can be much lower. Most of that search ran on a quicker network that we taught to copy the potential, which then refined the lowest. A second search tried more of the waters on each metal, and other ways of sharing them and their protons, at the minima and saddles of the likelier paths, and a third did so again at those that then seemed to decide the barrier. DFT converged those that seemed clearly lower, and ωB97M-V chose among them. B3LYP-D4 binds each of a metal's ligands about 10 kJ/mol more weakly than ωB97M-V. That, and its liking for H₃O⁺, were then allowed for in choosing those forms, the paths and the side wells. All structures are closed shells, so no path by way of radicals, or of the solid's own electrons and holes, was searched.", "structures_and_vibrations": "B3LYP-D4 in PySCF, in a C-PCM continuum of water with SMD's radii (but at least 2 Å for metals), then converged the lowest candidates, followed each saddle downhill to both its ends by relaxations in short steps, and gave the vibrations, by differences of its forces. Its basis is def2-SVP on H to F, and def2-TZVP on heavier atoms without the main groups' f functions, with diffuse functions on N, chalcogens and halogens. Every structure, vibration and energy here is from DFT or beyond. ", "energies": "Final energies are single points by PySCF, in the def2-TZVPD basis with density fitting, in SMD's continuum of water at 25 °C, with SMD18's radii for Br and I and at least 2 Å for each metal. Elements past Kr have def2's scalar-relativistic core potentials, and there is no other relativity, no spin–orbit coupling and no counterpoise correction. The second continuum is C-PCM, with 1.2 times the van der Waals radii (1.32 Å for H, and at least 2.4 Å for metals) and no surface tensions. The values in a vacuum are on the same structures. There most ions with two or more negative charges don't bind their last electrons, which only the basis holds in. CCSD(T) is a composite estimate of its basis limit in a vacuum, with ωB97M-V's solvation energy added: Hartree–Fock in quadruple zeta, MP2's correlation extrapolated from triple and quadruple zeta (both by PySCF), and Psi4's DLPNO-CCSD(T) less its local MP2 in triple zeta, with its normal cut-offs, but for a tight one on pairs and looser ones on triples. The bases are jun-cc-pV(n+d)Z for H, B to F and Al to Cl, cc-pwCVnZ for the d block, and aug-cc-pwCVnZ less its highest diffuse shell for the heavier p block, with core potentials from Cu on. The d block's outer cores and the heavier p block's d shells are correlated, and other cores are frozen. On 14 small reactions of ours, the local approximation was 0.014 eV (0.6% of their mean size) from canonical CCSD(T) on average, and at most 0.04 eV (3%), and bound every complex a little too weakly.", "charges_and_bond_orders": "Charges, Wiberg's bond orders (both in intrinsic atomic orbitals) and frontier levels are ωB97M-V's in SMD. Atoms are numbered by their lines in that point's own structure, and angles are in degrees.", "free_energies": "A free energy adds to each method's energy the zero-point and thermal terms of a rigid rotor and harmonic oscillator, with Grimme's free-rotor entropy for soft modes, at 1 mol/L. Each state is the lowest arrangement that was found for it, with no symmetry number or entropy of conformers, so values are for one bond. Changes of conformer and of hydrogen bonds, the moves of protons away from an intermediate's centre or within the reactants' and products' complexes, and a metal's uptake of water are all taken to be fast.", "barriers_and_rates": "The barrier is the largest rise in free energy along the path, from the separate reactants, their complex, or any intermediate that is reached before that rise's top. B3LYP-D4, with estimated thermal terms, judges which minima off the path are so reached. But where such a minimum seemed deep enough to raise the barrier, and its way in lay within about 30 kJ/mol of that top, ωB97M-V at 25 °C settles it for all methods. Every method's barrier is along the path that is lowest by ωB97M-V, which needn't be its own lowest. Rates are Eyring's, with no tunnelling or recrossing. The continuum is that of pure water at 25 °C at every temperature, which is a rough stand-in for a hot or concentrated bath, and its own entropy is counted in the energy. Bringing molecules together costs a gas's entropy here, so a barrier from the separate reactants probably grows too fast with temperature, by roughly 15 kJ/mol in 100 K, and these rates give no reliable activation energy."}, "known_errors": "These calculations missed their check against measurements, in every method. On 31 measured rates of molecules in water, ωB97M-V's barriers are 13 kJ/mol (17%) off on average, which is over a hundredfold in rate. It orders 49 of 53 clearly different pairs of molecules' rates rightly, but its differences are about as far off as the measured ones are large. Against 19 etch rates of Si, Ge and their compounds, each taken as one site's barrier, it's 27 kJ/mol (30%) off, and orders only 16 of 21 clear pairs rightly, so it doesn't predict selectivities. Its 22 activation energies are 30 kJ/mol (51%) too low on average. No molecule tested an oxidation, fluoride's attack on Si, or any bond of Si or Ge but Si–O, and nothing tested HfO₂, ZrO₂, a low-k film or any III–V compound but AlN. For metals, ωB97M-V's barriers are 15 kJ/mol (29%) too low on average for eight exchanges on dissolved Al and Ga. Against nine etch rates of metals' oxides they are 44 (54%) too low, and order only 8 of 14 clear pairs rightly. In our own tests, three new searches in place of the one, with an earlier and less thorough way of following them up, moved 102 barriers by 4 kJ/mol (6%) on average, 13 of them by over 10, and by at most 26. Converging and vibrating the structures again in a triple-zeta basis on every atom moved 21 smaller cases' barriers by 1.2 kJ/mol (1.4%) on average, and by at most 4. The forces leave out the grid's response. Adding it, on a finer grid, moved 34 structures' free energies by 0.3 kJ/mol on average (0.4% of a typical barrier), and by at most 3.", "separate_reactants": {"about": "The zero of every level is the cluster alone at 1 mol/L, and the etchant together with its waters at 1 mol/L, each in the continuum. That leaves out the coming together of Cl⁻ and H₃O⁺ from a dilute bath, whose free energy is +22 kJ/mol by ωB97M-V at 1 mol/L, from three waters round each. The cluster's form has NH₂(Ga)(Ga) and OH(Ga) in place of the named form's NH(Ga)(Ga) and OH₂(Ga), since none was found that is clearly lower by ωB97M-V. Its metal has taken up no more water there, so the other levels include any that it then binds.", "cluster": {"centre": "Ga6", "centre's_charge": 1.06, "centre's_neighbours": [{"atoms": "Ga6–N5", "group": "NH₂(Ga), which leaves", "length_ang": 1.967, "bond_order": 0.54, "charge": -0.95, "hydrogen_bonds_accepted": 0}, {"atoms": "Ga6–O7", "group": "OH", "length_ang": 1.862, "bond_order": 0.61, "charge": -0.86, "hydrogen_bonds_accepted": 1, "angle_from_the_leaving_atom": 102}, {"atoms": "Ga6–Cl8", "group": "Cl", "length_ang": 2.211, "bond_order": 0.84, "charge": -0.42, "hydrogen_bonds_accepted": 0, "angle_from_the_leaving_atom": 110}, {"atoms": "Ga6–Cl9", "group": "Cl", "length_ang": 2.213, "bond_order": 0.82, "charge": -0.42, "hydrogen_bonds_accepted": 0, "angle_from_the_leaving_atom": 109}], "highest_filled_eV": -10.791, "lowest_empty_eV": 0.265}, "etchant_with_its_waters": {"molecules": "Cl⁻ + H₃O⁺ + 2 H₂O", "highest_filled_eV": -9.665}}, "mechanism": "binding first: the metal takes a new group, beside its waters or in place of one, and the bond breaks afterwards", "lowest_path_found": [{"point": "the reactants' complex", "molecules": "Ga₂H₈NO₄Cl₂⁺ + Cl⁻ + 3 H₂O", "free_energy_at_25_C_kJ_per_mol": {"ωB97M-V": -21.3, "PBE0-D3(BJ)": -25.2, "r²SCAN-D4": -22.4, "LC-ωPBE-D3(BJ)": -20.1, "ωB97M-V in C-PCM": -22.7}, "energy_without_thermal_terms_by_ωB97M-V_kJ_per_mol": -85.8, "centre": "Ga6", "centre's_charge": 1.06, "centre's_neighbours": [{"atoms": "Ga6–N5", "group": "NH₂(Ga), which leaves", "length_ang": 1.944, "bond_order": 0.56, "charge": -0.96, "hydrogen_bonds_accepted": 0}, {"atoms": "Ga6–O7", "group": "OH₂", "length_ang": 1.917, "bond_order": 0.48, "charge": -0.71, "hydrogen_bonds_accepted": 0, "angle_from_the_leaving_atom": 109}, {"atoms": "Ga6–Cl8", "group": "Cl", "length_ang": 2.198, "bond_order": 0.86, "charge": -0.4, "hydrogen_bonds_accepted": 0, "angle_from_the_leaving_atom": 111}, {"atoms": "Ga6–Cl9", "group": "Cl", "length_ang": 2.194, "bond_order": 0.86, "charge": -0.4, "hydrogen_bonds_accepted": 0, "angle_from_the_leaving_atom": 111}]}, {"point": "saddle 1", "what": "Between the two ends of its descents, Ga6–Cl10 forms.", "unstable_mode_per_cm": "89i", "that_mode_mostly_changes": ["Ga6–Cl10"], "free_energy_at_25_C_kJ_per_mol": {"ωB97M-V": 1.5, "PBE0-D3(BJ)": 3.0, "r²SCAN-D4": 4.0, "LC-ωPBE-D3(BJ)": 6.6, "ωB97M-V in C-PCM": -11.2}, "energy_without_thermal_terms_by_ωB97M-V_kJ_per_mol": -60.6, "centre": "Ga6", "centre's_charge": 0.98, "centre's_neighbours": [{"atoms": "Ga6–N5", "group": "NH₂(Ga), which leaves", "length_ang": 1.962, "bond_order": 0.55, "charge": -0.95, "hydrogen_bonds_accepted": 0}, {"atoms": "Ga6–O7", "group": "OH₂", "length_ang": 1.964, "bond_order": 0.43, "charge": -0.7, "hydrogen_bonds_accepted": 0, "angle_from_the_leaving_atom": 108}, {"atoms": "Ga6–Cl8", "group": "Cl", "length_ang": 2.197, "bond_order": 0.88, "charge": -0.38, "hydrogen_bonds_accepted": 0, "angle_from_the_leaving_atom": 125}, {"atoms": "Ga6–Cl9", "group": "Cl", "length_ang": 2.275, "bond_order": 0.72, "charge": -0.47, "hydrogen_bonds_accepted": 0, "angle_from_the_leaving_atom": 98}, {"atoms": "Ga6–Cl10", "group": "Cl", "length_ang": 2.829, "bond_order": 0.3, "charge": -0.66, "hydrogen_bonds_accepted": 1, "angle_from_the_leaving_atom": 82}]}, {"point": "intermediate 1", "what": "an intermediate with the bond whole, and a new group other than water on the metal", "molecules": "Ga₂H₆NO₃Cl₃ + 4 H₂O", "free_energy_at_25_C_kJ_per_mol": {"ωB97M-V": -35.1, "PBE0-D3(BJ)": -37.2, "r²SCAN-D4": -31.3, "LC-ωPBE-D3(BJ)": -35.9, "ωB97M-V in C-PCM": -42.5}, "energy_without_thermal_terms_by_ωB97M-V_kJ_per_mol": -94.5, "centre": "Ga6", "centre's_charge": 0.9, "centre's_neighbours": [{"atoms": "Ga6–N5", "group": "NH₂(Ga), which leaves", "length_ang": 1.96, "bond_order": 0.54, "charge": -0.95, "hydrogen_bonds_accepted": 0}, {"atoms": "Ga6–Cl8", "group": "Cl", "length_ang": 2.221, "bond_order": 0.8, "charge": -0.41, "hydrogen_bonds_accepted": 1, "angle_from_the_leaving_atom": 108}, {"atoms": "Ga6–Cl9", "group": "Cl", "length_ang": 2.216, "bond_order": 0.8, "charge": -0.41, "hydrogen_bonds_accepted": 0, "angle_from_the_leaving_atom": 108}, {"atoms": "Ga6–Cl10", "group": "Cl", "length_ang": 2.209, "bond_order": 0.83, "charge": -0.41, "hydrogen_bonds_accepted": 0, "angle_from_the_leaving_atom": 110}]}, {"point": "saddle 2", "what": "Between the two ends of its descents, Ga6–N5 breaks.", "unstable_mode_per_cm": "67i", "that_mode_mostly_changes": ["N5–Ga6"], "free_energy_at_25_C_kJ_per_mol": {"ωB97M-V": 31.0, "PBE0-D3(BJ)": 33.9, "r²SCAN-D4": 34.0, "LC-ωPBE-D3(BJ)": 38.5, "ωB97M-V in C-PCM": 18.5}, "energy_without_thermal_terms_by_ωB97M-V_kJ_per_mol": -30.3, "centre": "Ga6", "centre's_charge": 0.9, "centre's_neighbours": [{"atoms": "Ga6–N5", "group": "NH₂(Ga), which leaves", "length_ang": 3.19, "bond_order": 0.07, "charge": -1.0, "hydrogen_bonds_accepted": 0}, {"atoms": "Ga6–O7", "group": "OH", "length_ang": 1.871, "bond_order": 0.57, "charge": -0.82, "hydrogen_bonds_accepted": 2, "angle_from_the_leaving_atom": 75}, {"atoms": "Ga6–Cl8", "group": "Cl", "length_ang": 2.254, "bond_order": 0.77, "charge": -0.46, "hydrogen_bonds_accepted": 0, "angle_from_the_leaving_atom": 177}, {"atoms": "Ga6–Cl9", "group": "Cl", "length_ang": 2.212, "bond_order": 0.81, "charge": -0.42, "hydrogen_bonds_accepted": 0, "angle_from_the_leaving_atom": 77}, {"atoms": "Ga6–Cl10", "group": "Cl", "length_ang": 2.229, "bond_order": 0.78, "charge": -0.42, "hydrogen_bonds_accepted": 1, "angle_from_the_leaving_atom": 74}]}, {"point": "the products' complex", "molecules": "GaH₇NO₃⁺ + GaHOCl₃⁻ + 3 H₂O", "free_energy_at_25_C_kJ_per_mol": {"ωB97M-V": -54.6, "PBE0-D3(BJ)": -56.0, "r²SCAN-D4": -51.9, "LC-ωPBE-D3(BJ)": -54.1, "ωB97M-V in C-PCM": -64.4}, "energy_without_thermal_terms_by_ωB97M-V_kJ_per_mol": -111.3, "centre": "Ga6", "centre's_charge": 0.92, "centre's_neighbours": [{"atoms": "Ga6–N5", "group": "NH₃(Ga), which leaves", "length_ang": 4.306, "bond_order": 0, "charge": -0.79, "hydrogen_bonds_accepted": 0}, {"atoms": "Ga6–O7", "group": "OH", "length_ang": 1.854, "bond_order": 0.61, "charge": -0.86, "hydrogen_bonds_accepted": 1}, {"atoms": "Ga6–Cl8", "group": "Cl", "length_ang": 2.231, "bond_order": 0.77, "charge": -0.42, "hydrogen_bonds_accepted": 1}, {"atoms": "Ga6–Cl9", "group": "Cl", "length_ang": 2.215, "bond_order": 0.82, "charge": -0.42, "hydrogen_bonds_accepted": 0}, {"atoms": "Ga6–Cl10", "group": "Cl", "length_ang": 2.221, "bond_order": 0.79, "charge": -0.42, "hydrogen_bonds_accepted": 1}]}], "barrier": {"at_25_C_kJ_per_mol": {"ωB97M-V": 66.0, "PBE0-D3(BJ)": 71.0, "r²SCAN-D4": 65.3, "LC-ωPBE-D3(BJ)": 74.3, "ωB97M-V in C-PCM": 61.0}, "range_over_the_methods_kJ_per_mol": 13.3, "that_range_as_percent_of_ωB97M-V's_barrier": 20, "by_ωB97M-V_it_runs": "from intermediate 1 to saddle 2", "its_parts_by_ωB97M-V_kJ_per_mol": {"energy_in_a_vacuum": 56.7, "the_continuum": 7.4, "zero_point_energy": -2.7, "thermal_enthalpy": -3.0, "minus_T_times_entropy": 7.6}, "the_same_rise_by_the_structures'_B3LYP-D4_kJ_per_mol": 71.3}, "rates": [{"celsius": 25, "barrier_by_ωB97M-V_kJ_per_mol": 66.0, "log10_of_the_rate_per_second_with_1_mol_per_L_of_etchant_with_its_parts_together": {"ωB97M-V": 1.2, "PBE0-D3(BJ)": 0.3, "r²SCAN-D4": 1.3, "LC-ωPBE-D3(BJ)": -0.2, "ωB97M-V in C-PCM": 2.1}}, {"celsius": 80, "barrier_by_ωB97M-V_kJ_per_mol": 67.1, "log10_of_the_rate_per_second_with_1_mol_per_L_of_etchant_with_its_parts_together": {"ωB97M-V": 2.9, "PBE0-D3(BJ)": 2.2, "r²SCAN-D4": 3.0, "LC-ωPBE-D3(BJ)": 1.7, "ωB97M-V in C-PCM": 3.7}}], "net_reaction": {"about": "That bond's reaction with the neutral reagent, between separate molecules in the continuum with no explicit water, each at 1 mol/L but for water, which is pure. The form of [OH][Ga]([OH])(<-[OH2])[NH][Ga](<-[OH2])([Cl])[Cl] that is used has NH₂(Ga)(Ga) and OH(Ga) in place of the named form's NH(Ga)(Ga) and OH₂(Ga), since none was found that is clearly lower by ωB97M-V. The form of [NH2][Ga]([OH])([OH])<-[OH2] that is used has NH₃(Ga) and OH(Ga) in place of the named form's NH₂(Ga) and OH₂(Ga), since none was found that is clearly lower by ωB97M-V. Against eight measured equilibria, ωB97M-V's net reactions are 28 kJ/mol (109%) too favourable for the four in which HF replaces a borate's OH, and 6 (47%) off on average for the rest.", "smiles": "Cl + [OH][Ga]([OH])(<-[OH2])[NH][Ga](<-[OH2])([Cl])[Cl] >> [NH2][Ga]([OH])([OH])<-[OH2] + [OH2]->[Ga]([Cl])([Cl])[Cl]", "free_energy_at_25_C_kJ_per_mol": {"ωB97M-V": -59.8, "PBE0-D3(BJ)": -56.4, "r²SCAN-D4": -56.6, "LC-ωPBE-D3(BJ)": -54.3, "CCSD(T)": -59.8, "ωB97M-V in C-PCM": -51.0}, "energy_without_thermal_terms_by_ωB97M-V_kJ_per_mol": -47.8}, "starts_in_the_search": 12017, "series": ["MCl₂(H₂O)–NHM(OH)₂(H₂O), in which what changes is the element M", "GaCl₂(H₂O)–NHGa(OH)₂(H₂O) with each etchant"], "structures_ang": {"the separate cluster": ["O -0.806 2.817 0.731", "Ga -0.280 1.371 -0.249", "O -0.263 1.582 -2.064", "O 1.573 0.936 0.286", "N -1.221 -0.248 0.352", "Ga -0.305 -1.973 0.116", "O 1.441 -1.564 0.618", "Cl -1.197 -3.506 1.437", "Cl -0.451 -2.572 -2.010", "H -0.575 3.653 0.298", "H -0.007 0.766 -2.522", "H -2.130 -0.288 -0.125", "H 1.878 1.396 1.087", "H -1.442 -0.135 1.349", "H 2.116 -2.152 0.248", "H 1.670 -0.081 0.448"], "the reactants' complex": ["O -0.076 2.155 1.209", "Ga -1.403 0.930 0.852", "O -3.094 1.300 1.445", "O -0.754 -0.694 1.676", "N -1.589 0.398 -1.035", "Ga -0.153 0.722 -2.305", "O 1.487 0.030 -1.591", "Cl -0.495 -0.370 -4.181", "Cl 0.180 2.871 -2.601", "Cl 1.716 -2.876 -0.803", "O -1.300 -2.581 -0.056", "O 1.810 -1.051 1.810", "O 2.287 1.317 0.468", "H -0.319 3.050 0.928", "H -3.095 1.623 2.358", "H 0.259 -0.780 1.779", "H -1.024 -1.494 1.125", "H -2.441 0.836 -1.407", "H 1.526 -0.950 -1.365", "H 1.869 0.550 -0.792", "H 1.893 -1.698 1.074", "H -1.692 -3.424 0.220", "H -0.379 -2.797 -0.344", "H -1.775 -0.616 -1.032", "H 2.178 -0.219 1.439", "H 2.956 2.011 0.370", "H 1.429 1.756 0.759"], "saddle 1": ["O 1.414 1.864 -0.195", "Ga -0.104 0.916 0.300", "O -1.559 1.861 0.890", "O 0.441 -0.149 1.791", "N -0.504 -0.345 -1.162", "Ga 0.415 0.033 -2.853", "O 2.107 0.942 -2.441", "Cl 0.212 -1.157 -4.688", "Cl -0.689 1.953 -3.371", "Cl 2.141 -1.998 -1.904", "O -1.510 -1.594 2.674", "O 2.534 -1.532 1.154", "O -3.414 0.129 1.836", "H 1.313 2.824 -0.111", "H -1.907 2.458 0.209", "H 1.270 -0.703 1.588", "H -0.287 -0.769 2.149", "H -1.518 -0.333 -1.322", "H 1.937 1.425 -1.533", "H 2.752 0.229 -2.246", "H 2.462 -1.673 0.178", "H -1.608 -2.424 2.182", "H -2.281 -1.028 2.396", "H -0.268 -1.294 -0.854", "H 3.344 -1.012 1.276", "H -2.796 0.827 1.491", "H -3.897 0.549 2.563"], "intermediate 1": ["O -0.613 -2.415 -0.399", "Ga 0.424 -0.935 -0.078", "O 2.124 -1.116 0.595", "O 0.752 0.016 -1.724", "N -0.712 0.279 0.968", "Ga -0.721 0.082 2.918", "O -1.508 0.395 -2.945", "Cl 0.639 1.614 3.777", "Cl 0.015 -1.950 3.407", "Cl -2.774 0.371 3.681", "O -2.859 -1.548 -1.632", "O 1.926 2.262 -1.145", "O 2.884 1.403 1.237", "H -0.141 -3.115 -0.876", "H 2.165 -1.716 1.354", "H 1.197 0.917 -1.559", "H -0.099 0.184 -2.256", "H -1.674 0.173 0.624", "H -3.448 -1.217 -0.937", "H -1.503 0.174 -3.889", "H 1.275 2.970 -1.014", "H -2.076 -1.928 -1.152", "H -0.445 1.244 0.739", "H -2.081 -0.294 -2.512", "H 2.274 2.052 -0.236", "H 2.317 1.649 1.988", "H 2.660 0.450 1.066"], "saddle 2": ["O -2.864 -0.222 0.639", "Ga -1.096 0.250 0.809", "O -0.214 -1.350 0.155", "O -0.619 0.109 2.705", "N -0.144 1.724 0.223", "Ga 2.608 0.802 -1.101", "O 2.236 -0.514 0.175", "Cl 4.504 0.044 -2.054", "Cl 3.111 2.778 -0.244", "Cl 1.138 0.904 -2.774", "O -3.451 -1.012 -1.890", "O 1.930 0.172 2.767", "O -0.901 -1.814 -2.313", "H -3.459 0.493 0.911", "H 0.776 -1.132 0.128", "H -0.954 -0.677 3.168", "H 0.406 0.133 2.821", "H -0.095 2.492 0.892", "H -0.479 -1.590 -0.795", "H 2.897 -1.223 0.123", "H 2.122 -0.025 1.811", "H -3.291 -0.680 -0.967", "H -3.728 -0.233 -2.396", "H -0.438 2.102 -0.677", "H 2.262 1.071 2.920", "H -0.412 -1.098 -2.753", "H -1.846 -1.505 -2.283"], "the products' complex": ["O -1.057 -2.480 0.507", "Ga 0.390 -1.361 0.367", "O 1.990 -2.101 0.839", "O 0.085 0.191 1.461", "N 0.364 -0.646 -1.479", "Ga 3.292 1.863 0.438", "O 2.205 1.548 1.906", "Cl 4.427 0.029 -0.129", "Cl 4.731 3.497 0.848", "Cl 1.928 2.435 -1.220", "O -3.359 -1.866 -0.730", "O -2.324 0.407 -1.735", "O -1.680 1.825 0.478", "H -1.123 -2.905 1.375", "H 2.733 -1.515 0.618", "H 0.934 0.732 1.662", "H -0.616 0.835 1.111", "H 0.587 -1.368 -2.172", "H 1.049 0.112 -1.590", "H 2.698 1.204 2.668", "H -0.569 -0.255 -1.713", "H -2.545 -2.121 -0.216", "H -4.046 -1.718 -0.062", "H -2.812 0.756 -2.496", "H -2.816 -0.401 -1.428", "H -2.000 1.377 -0.348", "H -2.464 1.926 1.039"]}, "run_times": ["search by a learned potential (OrbMol-v2) plus a model of solvation (27 atoms): 825 s on 32 vCPUs (Intel Xeon).", "convergence of saddles, with the descents to their ends, by B3LYP-D4 in C-PCM water, in PySCF, 3 runs (27 atoms): 1,086 to 1,229 s each on 16 vCPUs (AMD EPYC).", "relaxation of the lowest candidates by B3LYP-D4 in C-PCM water, in PySCF, 3 runs (27 atoms): 655 to 810 s each on 16 vCPUs (AMD EPYC).", "search by a learned potential (OrbMol-v2) plus a model of solvation, 11 runs (11 to 27 atoms): 32 to 1,028 s each on 16 vCPUs (AMD EPYC, Intel Xeon).", "vibrations by B3LYP-D4 in C-PCM water, in PySCF, 5 runs (27 atoms): 944 to 1,480 s each on 32 vCPUs (AMD EPYC, Intel Xeon).", "def2-TZVPD single points in PySCF, in four functionals in SMD water, and in ωB97M-V also in C-PCM and a vacuum, 5 runs (27 atoms): 756 to 947 s each on 8 vCPUs (AMD EPYC, Intel Xeon).", "relaxation of the lowest candidates by B3LYP-D4 in C-PCM water, in PySCF (16 atoms): 287 s on 8 vCPUs (AMD EPYC).", "vibrations by B3LYP-D4 in C-PCM water, in PySCF (16 atoms): 391 s on 16 vCPUs (AMD EPYC).", "relaxation of the lowest candidates by B3LYP-D4 in C-PCM water, in PySCF, 4 runs (2 to 11 atoms): 16 to 324 s each on 4 vCPUs (AMD EPYC, Intel Xeon).", "vibrations by B3LYP-D4 in C-PCM water, in PySCF, 4 runs (2 to 11 atoms): 7 to 186 s each on 4 vCPUs (AMD EPYC).", "search by a learned potential (OrbMol-v2) plus a model of solvation, 2 runs (2 to 7 atoms): 9 to 103 s each on 4 vCPUs (AMD EPYC).", "def2-TZVPD single points in PySCF, in four functionals in SMD water, and in ωB97M-V also in C-PCM and a vacuum, 5 runs (2 to 16 atoms): 9 to 517 s each on 4 vCPUs (AMD EPYC)."]}